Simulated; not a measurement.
{"formula": "GdMn4Al8", "space_group": "I4/mmm", "property": "surface energy and work function", "of": {"face": "(1 1 0)", "terminations": ["2 Mn, with 2 Al at 0.98 Å beneath it as cut", "2 Al, with 2 Al at 0.73 Å and GdMn2 at 2.14 Å beneath it as cut"]}, "method": {"name": "r²SCAN on a slab", "program": "dft", "known_error": "In our r²SCAN tests on four faces of Fe and Ni, work functions were 0.25 to 1.0 eV too low, and Fe's mean surface energy matched measurement; other magnets' are untested."}, "notes": ["The slab was started in the crystal's magnetic order, and no other was tried at the face.", "The surface stress is rough: in our test on one face of a metal, it went from 0.8 to 1.9 N/m with the mesh and the thickness.", "The moments are sizes, for each element's outermost atoms, however deep those lie. Each is within a sphere whose radius is about 0.4 of its atom's shortest bond, so a change in that bond at the face changes the value by that alone.", "The cut breaks 30.6 Al–Al (2.78 to 3.27 Å), 24.5 Mn–Al (2.58 to 2.70 Å) and 6.1 Gd–Mn (3.39 Å) bonds per nm², for the two new faces together.", "The slab's two sides differ, so its energy and stress are their means, and any pair of numbers is in the order of the terminations.", "The slab is bare and stoichiometric. A learned potential (PET-OMat, with Tb for Gd) chose its cut and starting positions, from which r²SCAN relaxed it, with its middle held. A reconstruction may have been missed, and no other thickness was tried.", "The remaining notes are on the crystal's structure and ground state.", "r²SCAN can give a metal moments that are too large, or that the real one lacks, and can choose the wrong order."], "caution": "The crystal's structure or ground state is in some doubt; see the notes after the results.", "values": {"mean_surface_energy_J_per_m2": 1.76, "work_function_eV": [4.0, 4.44], "mean_tensile_surface_stress_averaged_over_directions_N_per_m": 1.0, "outer_atoms_move_out_from_slab_middle_A": [{"Mn": -0.02}, {"Al": -0.04}], "moment_within_spheres_of_topmost_atoms_μB": [{"Mn": 3.82, "Gd": 7.26}, {"Mn": 2.87, "Gd": 7.22}], "their_moment_within_spheres_in_the_crystal_μB": [{"Mn": 2.92, "Gd": 7.23}, {"Mn": 2.92, "Gd": 7.23}]}, "structure": {"cell": {"a": 8.843, "c": 5.224}, "sites": [["Gd", "2a", 0, 0, 0], ["Mn", "8f", 0.25, 0.25, 0.25], ["Al", "8i", 0.3428, 0, 0], ["Al", "8j", 0.2745, 0.5, 0]], "relaxed_in": "r²SCAN", "starting_structure": "a calculated one from the Open Quantum Materials Database", "slab": {"atoms": 26, "thickness_A": 12.5, "surface_cell": {"a": 5.22, "b": 6.78, "gamma": 67.3}}}, "ground_state": {"method": "r²SCAN", "program": "dft", "energy_above_hull_meV_per_atom": 0, "magnetic_order": "ferrimagnetic", "kind_of_order_is_decided_in_this_method": false}, "notes_on_the_results": {"notes": ["Another cut of this face gives 1.76 J/m².", "Another cut of this face gives 1.71 J/m², as the mean of its two sides.", "The remaining notes are on the crystal's structure and ground state.", "The magnetic order is undecided, since the lowest states are too close to rank with confidence."]}, "run_times": {"this_property": ["The learned potential PET-OMat, first guess at the structure, which DFT may not use (13 atoms): 10 s on 4 vCPUs (AMD EPYC).", "The learned potential PET-OMat, screening and relaxations of candidate slabs, 3 runs (at most 96 atoms): from 53 s (1 face) to 3.8 min (12 faces) on 16 vCPUs (AMD EPYC), summing to 5.8 min.", "r²SCAN relaxation in a fixed cell, 6 runs (spin-polarised, cell with vacuum): from 57 s (26 atoms, 49 k-points, 4 steps) to 6.6 min (78 atoms, 18 k-points, 5 steps) on 16 vCPUs, summing to 14 min.", "r²SCAN single point, 11 runs (spin-polarised): from 35 s (13 atoms, 11×11×11 k-mesh) to 6.4 min (78 atoms, 32 k-points, cell with vacuum) on 16 vCPUs, summing to 22 min.", "Together these used 11 vCPU-hours.", "These runs were for 6 cuts of its faces together."]}}